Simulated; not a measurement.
{"formula": "Ba2Tb2Co4O11", "space_group": "P2", "property": "optical response and colour of a metal", "method": {"name": "r²SCAN+U (U = 2.3 eV on Co)", "program": "our DFT code", "known_error": "In our tests on 21 metals, its reflectance near 633 nm missed the measured one by 4 percentage points in the median, but by 19 to 28 in copper, TiN and AuAl₂, and in an earlier test by 38 in VN."}, "notes": ["The spectrum is that of independent particles, without local fields or spin–orbit coupling. The free electrons' damping isn't calculated, but taken as 0.1 eV. The transitions between bands are smeared by 0.1 eV, and their lifetimes, which would smooth peaks and dips, are left out.", "A reflectance is a flat surface's at normal incidence, and the colour is that of its mirror reflection in daylight. They and ε are means over polarisations. The film is free-standing and has that mean ε, and the sunlight is AM1.5G. The sphere is far smaller than the wavelength, and a value for a range is a mean over photon energy.", "These are the figures of the magnetic order that is given, and can change much with that order. The plasma energy and colour can be far off if the moments are false. The 4f electrons of Tb are held in the core, so every transition from or to them is missing.", "The lowest plasmon is taken as the first energy at which ε₁ rises through zero with an ε₂ under 2, or under 5 if that zero is sharp. The strongest peak of energy loss can lie far higher. Over 8 eV ε₁ often grazes zero, so the plasmon can be many eV wide, and another zero could have counted. Its energy hasn't been tested against measurement.", "The remaining notes are on the crystal's structure and ground state.", "Tb is calculated as trivalent, with its 4f electrons held in the core, so their moment and levels are left out. Its PAW file is pslibrary's, regenerated with an added f projector that was set by agreement with VASP.", "r²SCAN+U can choose the wrong magnetic order, or give one to a crystal that really has none.", "With a U, an order of the d orbitals can distort a crystal far more than it really does."], "caution": "The crystal's structure or ground state is in some doubt; see the notes after the results.", "values": {"unscreened_plasma_energy_of_free_electrons_eV": 1.89, "least_unscreened_plasma_energy_over_polarisations_eV": 0.23, "polarisation_of_plasmon_and_onset": "in the direction in which the crystal conducts best", "lowest_plasmon_eV": 21.95, "interband_onset_eV": null, "reflectance_percent": {"450 nm": 24, "550 nm": 21, "633 nm": 23, "650 nm": 23}, "permittivity_at_633_nm": {"ε1": 4.3, "ε2": 4.6}, "interband_ε2": {"0.5 eV": 5.6, "0.75 eV": 3.3, "1 eV": 3.9, "1.25 eV": 4.6, "1.5 eV": 4.8, "2 eV": 4.3, "3 eV": 4.2, "5 eV": 1.8}, "colour_CIELAB": {"L*": 53, "a*": 2, "b*": -3, "C*": 4}, "sunlight_absorbed_by_an_opaque_piece_percent": 75, "daylight_through_a_10_nm_film_percent": 65, "width_of_hyperbolic_range_eV": 0.49, "absorption_of_a_small_sphere_in_water_um2_per_um3": {"400 to 700 nm": 15, "700 to 1350 nm": 8.1}, "mean_interband_ε2_from_800_to_2500_nm": 4.3}, "structure": {"cell": {"a": 7.566, "b": 3.828, "c": 15.737, "beta": 90.6}, "sites": [["Ba", "2e", 0.0029, 0, 0.373], ["Ba", "2e", 0.0049, 0.9975, 0.1256], ["Tb", "2e", 0.4929, 0.9995, 0.387], ["Tb", "2e", 0.4976, 0.9978, 0.8859], ["Co", "2e", 0.2522, 0.4996, 0.5011], ["Co", "2e", 0.253, 0.4967, 0.0002], ["Co", "2e", 0.2557, 0.4984, 0.7497], ["Co", "2e", 0.2699, 0.4938, 0.25], ["O", "1a", 0, 0.4995, 0], ["O", "1b", 0, 0.5022, 0.5], ["O", "1c", 0.5, 0.4938, 0], ["O", "1d", 0.5, 0.4992, 0.5], ["O", "2e", 0.0038, 0.5025, 0.7506], ["O", "2e", 0.2756, 0.9968, 0.9988], ["O", "2e", 0.2757, 0.9992, 0.5016], ["O", "2e", 0.292, 0.4945, 0.3689], ["O", "2e", 0.2973, 0.497, 0.8664], ["O", "2e", 0.3038, 0.9985, 0.7532], ["O", "2e", 0.3047, 0.4975, 0.1334], ["O", "2e", 0.3133, 0.4989, 0.6371], ["O", "2e", 0.3223, 0.9995, 0.2515]], "relaxed_in": "r²SCAN+U (U = 2.3 eV on Co)", "starting_structure": "a measured one from the Crystallography Open Database"}, "ground_state": {"method": "r²SCAN+U", "program": "our DFT code", "energy_above_hull_meV_per_atom": 63, "magnetic_order_without_4f_moments": "ferrimagnetic"}, "notes_on_the_results": {"notes": ["The free electrons' plasma energy is 1.89 eV (2.9 along b, 1.5 along a and 0.2 along c). The plasmon is given for light polarised in the direction in which the crystal conducts best. That polarisation's ε₁ first rises through zero at 0.94 eV, but with an ε₂ of 4.3 that is too damped to count as a plasmon. With such a loss a zero counts only if its width is under a fifth of its energy, and this one's width is 0.47 eV. The lowest zero that is sharp, or has little loss, is the plasmon at 21.95 eV.", "Up to 8 eV, the mean ε₂ of the transitions between bands has local peaks of 4.8 at 1.5 eV and 5.1 at 2.8 eV. For light polarised in the direction in which the crystal conducts best, the ε₂ of the transitions between bands is already over 1 at 0.3 eV, the lowest energy that is looked at, so no onset is given. A clear window, in which it stays under 1 just above the plasmon, is looked for only where the plasmon lies under 5 eV.", "At 633 nm, by axis, ε is 3.1 + 3.6i along b, 4.6 + 6.8i along c and 5.2 + 3.2i along a. Depending on the polarisation, the reflectance runs from 19 to 29%, a contrast of 11 points by the unrounded values.", "Between 0.5 and 5 eV, a small sphere of it in water absorbs with its most prominent peak at 4.23 eV, where its cross-section for each volume is 29 μm² per μm³ and ε is 2.4 + 2.9i for the polarisation that absorbs most. The sphere's plasmon needs ε₁ near −3.5 and a small ε₂.", "From 0.3 eV, the lowest energy that is looked at, to 0.79 eV the crystal is hyperbolic: ε₁ is negative for one polarisation and positive for another, and in both larger in size than ε₂. The loss matters least at 0.42 eV, where ε is −37 + 13i along b and 13 + 4.3i along c. Its upper end is set by the negative ε₁, and just beyond it ε is −3.9 + 3.9i along b.", "The remaining notes are on the crystal's structure and ground state.", "The crystal's structure is within 0.1 Å of space group P2/m.", "The crystal's relaxation began in space group Pmmm with 19 atoms in the primitive cell, and didn't keep that symmetry.", "The crystal comes out as a metal with its U, which suits insulators: a U favours moments, and an order of charges or orbitals that would open a gap can be missed."]}, "run_times": {"this_property": ["Our DFT code, r²SCAN+U single point with independent-particle optics (38 atoms, 200 k-points, 405 bands, k·p interpolation between the k-points, spin-polarised): 16 min on 16 vCPUs (AMD EPYC)."]}}